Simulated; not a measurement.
{"formula": "NiRhF6", "space_group": "R-3", "property": "surface energy and band edges", "of": {"face": "(0 0 0 1)", "termination": "half a plane of Ni, with 3 F at 1.12 Å beneath it as cut"}, "method": {"name": "r²SCAN on a slab", "program": "dft", "known_error": "Magnets with a gap are untested, and on ten faces of other crystals ionisation energies were on average 0.8 eV too low in r²SCAN and 0.4 eV off in HSE06, and up to 1.7 and 1.1 too low."}, "notes": ["The slab was started in the crystal's magnetic order, and no other was tried at the face.", "The moments are sizes, for each element's outermost atoms, however deep those lie. Each is within a sphere whose radius is about 0.4 of its atom's shortest bond, so a change in that bond at the face changes the value by that alone.", "The cut leaves half of one plane on each side, and a face that ends in a whole plane can have very different values.", "The cut breaks 14.3 Ni–F (1.96 Å) bonds per nm², for the two new faces together.", "The slab's atoms weren't shaken in DFT, so any distortion that orders the orbitals at the face may have been missed. In our tests with a U on six faces whose ions have a choice of orbitals, shaking lowered two surface energies, by 12 and 23%.", "The slab is bare and stoichiometric. A learned potential (PET-OMat) chose its cut and starting positions, from which r²SCAN relaxed it, with its middle held. A reconstruction may have been missed.", "The remaining notes are on the crystal's structure and ground state.", "r²SCAN can choose the wrong magnetic order, or give one to a crystal that really has none."], "caution": "Some of these results are doubtful; see the notes after them.", "structure": {"cell": {"a": 4.917, "c": 13.47}, "sites": [["Ni", "3a", 0, 0, 0], ["Rh", "3b", 0, 0, 0.5], ["F", "18f", 0.0066, 0.3579, 0.2503]], "relaxed_in": "r²SCAN", "starting_structure": "a calculated one from the Materials Project", "slab": {"atoms": 80, "thickness_A": 22.5, "surface_cell": {"a": 4.92, "b": 8.52, "gamma": 90.0}}}, "values": {"surface_energy_J_per_m2": 0.61, "ionisation_energy_eV": 8.65, "electron_affinity_eV": 8.4, "gap_at_face_eV": 0.24, "tensile_surface_stress_averaged_over_directions_N_per_m": -1.3, "outer_atoms_move_out_from_slab_middle_A": {"Ni": -2.1}, "moment_within_spheres_of_topmost_atoms_μB": {"Ni": 1.71, "Rh": 0.53}, "their_moment_within_spheres_in_the_crystal_μB": {"Ni": 1.77, "Rh": 0.55}}, "ground_state": {"method": "r²SCAN", "program": "dft", "energy_above_hull_meV_per_atom": 0, "magnetic_order": "ferromagnetic"}, "notes_on_the_results": {"notes": ["Relaxing forms new Ni–F bonds of 2.04 Å in place of severed ones.", "It moves Ni atoms by up to 2.1 Å, so the values are of a face that has rearranged, and may no longer end as it was cut.", "A calculation of the band edges in HSE06 failed.", "In r²SCAN+U (U = 2.4 eV on Ni) the crystal has a gap of 0.46 eV. Here it's relaxed and cut without the U, which our slabs keep only for closed shells, or for magnets with a clear gap. The slab's d or f electrons may still have settled in other orbitals than the crystal's, which isn't checked directly.", "Another cut of this face gives 0.74 J/m², as the mean of its two sides.", "The remaining notes are on the crystal's structure and ground state.", "Without a U, the gap in r²SCAN of a compound with moments on an open d shell can be several times too narrow.", "The ground state leaves out spin–orbit coupling, which is strong on Rh, and can change or remove the moments, and with them the order and any gap."]}, "run_times": {"this_property": ["The learned potential PET-OMat, first guess at the structure, which DFT may not use (8 atoms): 8 s on 4 vCPUs (Intel Xeon).", "The learned potential PET-OMat, screening and relaxations of candidate slabs, 3 runs (at most 96 atoms): from 69 s (1 face) to 5.6 min (14 faces) on 16 vCPUs (Intel Xeon), summing to 8.5 min.", "r²SCAN relaxation in a fixed cell, 10 runs (spin-polarised, cell with vacuum): from 27 s (24 atoms, 25 k-points, 6 steps) to 4.5 min (80 atoms, 40 k-points, 4 steps) on 16 vCPUs (AMD EPYC), summing to 17 min.", "r²SCAN single point, 15 runs (spin-polarised): from 17 s (24 atoms, 25 k-points, cell with vacuum) to 6.9 min (80 atoms, 77 k-points, cell with vacuum) on 16 vCPUs (AMD EPYC), summing to 28 min.", "r²SCAN single point, 2 runs (8 atoms, spin-polarised): 26 s (288 k-points) and 43 s (360 k-points) on 4 vCPUs (AMD EPYC).", "r²SCAN single point with band energies, 2 runs (spin-polarised, cell with vacuum): 94 s (40 atoms, 36 k-points, bands at 38 k-points) and 9.6 min (80 atoms, 77 k-points, bands at 29 k-points) on 16 vCPUs (AMD EPYC).", "r²SCAN single point with band energies, 2 runs (8 atoms, bands at 1 k-point, spin-polarised): 8 s (98 k-points) and 12 s (6×6×6 k-mesh) on 4 vCPUs (AMD EPYC).", "HSE06 single point with band energies (8 atoms, 98 k-points, bands at 5 k-points, spin-polarised): 21 s on 16 vCPUs (AMD EPYC).", "HSE06 single point, 2 runs (24 atoms, spin-polarised, cell with vacuum): 30 min (16 k-points) and 2.1 h (25 k-points) on 16 vCPUs (AMD EPYC).", "HSE06 single point, unfinished (48 atoms, 15 k-points, spin-polarised, cell with vacuum): 5.4 h on 16 vCPUs (AMD EPYC).", "Together these used 146 vCPU-hours.", "These runs were for 4 cuts of its faces together."]}}